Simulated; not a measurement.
{"fragment": "Cl", "formula": "Cl", "face": "NiSi(010)", "about": "Part of a network of reactions for the thermal atomic layer deposition of NiSi on itself. The slab was cut from the crystal at rev-vdW-DF2's lattice (a = 5.156, b = 3.364, c = 5.600 Å), and is 6.7 Å thick, with its lowest 40% of atoms held and Ni and Si outermost. In rev-vdW-DF2 its surface energy is 16% above that of the lowest face that was tried, (111), at chemical potentials midway between those of the film's equilibria with its two neighbouring solids. In rev-vdW-DF2's tests of this slab with Cl, CO and an adatom, a finer k-mesh than the energies' moved an energy of adsorption by up to 0.01 eV (0.9%), a wider cell (where the site was the same) by 0.05 eV (3.9%), and more held layers by 0.03 eV (2.3%), where the percentages are of those energies' mean size. Large adsorbates in the wide cell also shift the top atoms sideways, by up to 0.5 Å, which those tests don't cover. ", "method": "Plane-wave PAW DFT. rev-vdW-DF2 made the structures and vibrations, from starts that learned potentials proposed, and r²SCAN+rVV10, optB88-vdW and RPBE are single points on those structures. optB88-vdW is close kin to rev-vdW-DF2, so their agreement shows little, and RPBE has no dispersion, so it binds large fragments too weakly. A star marks what is adsorbed. Each fragment is alone in its cell on a clean face, where a film that grows is crowded and rough. Energies are electronic, with no zero-point energy unless they say so. The slab is Ni40Si40, with its lowest 32 atoms held, in a cell of 1.16 nm² by 22.5 Å, with a dipole correction. Its k-mesh is 2×2 shifted for structures and 3×3 shifted for energies, which are extrapolated from a Gaussian smearing of 0.2 eV. Each energy had a search for lower electronic states. rev-vdW-DF2's also tested for a magnet, and the other methods have spin only where it found one. Free molecules and solids were relaxed in rev-vdW-DF2 too, in cells and meshes of their own, and each method has one cutoff for them and the slab. Atoms count as bonded within 1.22 times the sum of their covalent radii plus 0.1 Å, and hollows of different stacking aren't told apart. Wavenumbers are with the slab held still, so by the reduced mass the stretch of a bond to one of its atoms is too low, by up to about half where that atom is much the lighter.", "search": "The learned potential PET-MAD relaxed 32 starts, which were made by docking it at random sites. Another learned potential relaxed 48 more starts. DFT relaxed 2 of the proposed structures.", "known_errors": ["Against 9 binding energies of H, O and small molecules on Ru, Rh and Ir, derived from measurements, the mean absolute error was 0.33 eV (29% of the mean size) in rev-vdW-DF2, 0.49 (43%) in r²SCAN+rVV10, 0.33 (29%) in optB88-vdW and 0.29 (25%) in RPBE. In rev-vdW-DF2, all of them were too strong. RPBE's error is mostly that of NH₃ and two alkanes, which it binds too weakly or not at all. In rev-vdW-DF2, 7 differences between them of over 0.2 eV (0.61 on average) were 25% off, and 100% had the right sign. So rev-vdW-DF2 missed our pass mark (0.2 eV and 25%, with differences under 50% off and 85% right in sign). Trends between faces are barely tested. No measured case had a halogen, a precursor or a large ligand, or was on Mo or a compound.", "A random 75 early fragments were searched again, about three times as hard and from another seed. In rev-vdW-DF2 that found a state over 0.1 eV lower (3% of a mean formation energy) in 6 of them, by at most 0.8 eV. The larger ones among them had had about 50 to 65 starts on PET-MAD, where later ones have 112."], "adsorption_energy_eV": {"reaction": "Cl(g) → Cl*", "unpaired_electrons_in_the_gas": 1, "rev-vdW-DF2": -3.61, "r²SCAN+rVV10": -3.77, "optB88-vdW": -3.59, "RPBE": -3.18, "range": "0.59 eV, 17% of their mean size (0.18 eV without RPBE)", "signs": "agree"}, "formation_energy_eV": {"reaction": "HCl(g) → Cl* + 0.5 H2(g)", "rev-vdW-DF2": -1.34, "r²SCAN+rVV10": -1.5, "optB88-vdW": -1.38, "RPBE": -0.98, "range": "0.52 eV, 40% of their mean size (0.16 eV without RPBE)", "signs": "agree"}, "desorption": {"about": "Whole, by detailed balance with an ideal gas, assuming that every collision sticks with no barrier, on 15 sites a nm². It may react sooner. The adsorbate's atoms vibrate harmonically on a rigid slab, with imaginary modes and those under 50 cm⁻¹ raised to that, which understates the entropy of what is loosely bound.", "°C": [200, 300, 400], "rev-vdW-DF2_zero_point_change_on_adsorbing_eV": 0.03, "free_energy_of_adsorption_at_10_Pa_eV": {"rev-vdW-DF2": [-2.64, -2.43, -2.23], "r²SCAN+rVV10": [-2.79, -2.59, -2.39], "optB88-vdW": [-2.61, -2.41, -2.21], "RPBE": [-2.2, -2.0, -1.8]}, "log10_rate_constant_per_s": {"rev-vdW-DF2": [-23.9, -17.3, -12.7], "r²SCAN+rVV10": [-25.6, -18.7, -13.9], "optB88-vdW": [-23.6, -17.1, -12.5], "RPBE": [-19.3, -13.5, -9.4], "range": [6.3, 5.2, 4.5], "range_without_RPBE": [2.0, 1.6, 1.4]}}, "in_rev-vdW-DF2": {"bonded": "Cl to 1 Si", "bonds_to_the_slab_Å": {"Cl1–Si(s)": [2.12]}, "bader_charge_e": -0.74, "work_function_eV": {"clean": 5.01, "with_it": 5.15}, "largest_move_of_a_slab_atom_Å": 0.11, "wavenumbers_cm-1": "71 78 303", "poses_and_their_eV_above_it_on_the_structures_mesh": [["Cl to 1 Si", 0.0], ["Cl to 2 Ni", 0.48]], "structure_Å": "Cl1 0.00 0.00 2.02; Si(s) 0.76 0.23 0.05"}, "run_times": ["a search for a fragment's poses with the learned potential PET-MAD (81 atoms): 65 s on 16 vCPUs (AMD EPYC).", "relaxations with a learned potential, and not DFT (81 atoms): 3 s on one shared H100.", "rev-vdW-DF2 relaxation of a slab, 3 runs (80 to 81 atoms): 40 to 262 s each on 16 vCPUs (AMD EPYC, Intel Xeon).", "rev-vdW-DF2 single point on a slab, with a search for lower electronic states, 3 runs (80 to 81 atoms): 25 to 412 s each on 16 vCPUs (AMD EPYC, Intel Xeon).", "r²SCAN+rVV10 single point on a slab, with a search for lower electronic states, 2 runs (80 to 81 atoms): 135 to 243 s each on 16 vCPUs (AMD EPYC, Intel Xeon).", "optB88-vdW single point on a slab, with a search for lower electronic states, 2 runs (80 to 81 atoms): 47 to 48 s each on 16 vCPUs (AMD EPYC, Intel Xeon).", "RPBE single point on a slab, with a search for lower electronic states, 2 runs (80 to 81 atoms): 28 to 53 s each on 16 vCPUs (AMD EPYC).", "rev-vdW-DF2 force constants of an adsorbate by finite differences in the DFT code (81 atoms): 153 s on 16 vCPUs (Intel Xeon)."]}